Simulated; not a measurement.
{"formula": "MgRh2RuO6", "space_group": "R3", "property": "magnetic ordering temperature, exchange couplings and magnons", "method": {"name": "r²SCAN fit to collinear orders' energies, with a classical Monte Carlo", "program": "The DFT code and UppASD 6.0.2", "known_error": "On insulators in our tests, it came within a quarter of the measured ordering temperature for 8 of 17, and was mostly too high."}, "notes": ["These values belong to the calculated collinear order, which may well not be the real one, and another order would have others.", "The couplings are from the energies of collinear orders, with the relaxed crystal held. 18 runs were made, in cells of up to 40 atoms. The k-meshes have 48 to 108 points. The order's distortion, which is averaged out of the structure, is left out of these runs too. It lowers the calculated order, so the model can understate that order's stability and its ordering temperature.", "The Curie–Weiss temperature is much rougher than an ordering temperature, and can have the wrong sign where couplings compete.", "With the same couplings, quantum spins S would have mean-field and Curie–Weiss temperatures (S + 1)/S times as large as these classical ones.", "The remaining notes are on the crystal's structure and ground state.", "r²SCAN can choose the wrong magnetic order, or give one to a crystal that really has none."], "caution": "Some of these results are doubtful; see the notes after them.", "values": {"curie_temperature_K": null}, "structure": {"cell": {"a": 5.099, "c": 13.978}, "sites": [["Mg", "3a", 0, 0, 0], ["Rh", "3a", 0, 0, 0.1978], ["Rh", "3a", 0, 0, 0.7021], ["Ru", "3a", 0, 0, 0.5087], ["O", "9b", 0.0007, 0.698, 0.6024], ["O", "9b", 0.0069, 0.3148, 0.1047]], "relaxed_in": "r²SCAN", "starting_structure": "a calculated one from the Alexandria database"}, "ground_state": {"method": "r²SCAN", "program": "dft", "energy_above_hull_meV_per_atom": 40, "magnetic_order": "ferromagnetic"}, "notes_on_the_results": {"notes": ["Those differ slightly, which adds to the error of any difference between the runs, and can by itself fail a check.", "The fit is too poor for any of the figures below to be given as a value. Such a misfit comes from couplings of more than two spins, from orbitals that are filled differently in different orders, or from longer couplings than could be fitted.", "They are fitted to E = −Σ J e·e over pairs of unit vectors, so a positive J favours parallel spins. There are 6 couplings, out to 9.1 Å, which take in those of longer bonds. Of the couplings, 3 are too small to tell from none, and taken as none. The fit misses the energies by 3.4 meV per spin, where those energies span 32 meV per spin. The spins are Ru 2.0 μB, by the orders' net moments.", "The chief couplings in meV, each with the first atom's number of such neighbours: Ru–Ru +2.11 (6 at 7.51 Å), −3.19 (6 at 8.83 Å), +2.44 (6 at 9.08 Å).", "All of one atom's couplings add up to: Ru +8.15 meV.", "Cooled in UppASD, the model ends in a spiral with a period of about 8.2 Å, 5.3 meV per spin below this order. That gain is 56.5% of the cooled state's energy. In that state the Ru–Ru pairs at 7.51 Å that are parallel in this order have a mean cosine of +0.01, and the Ru–Ru pairs at 8.83 Å that are parallel in this order have a mean cosine of −0.40. The gain is under twice what the fit misses its own energies by, so it doesn't show which state is really lower.", "In a classical Monte Carlo (UppASD) the cooled state orders at 40 K, against 69 K in mean field. That state isn't the collinear order that was calculated. The order's stiffness depends on distant couplings, which stand in for all longer ones, so the Monte Carlo's figure is rough. The Curie–Weiss temperature is +32 K for these classical spins.", "The remaining notes are on the crystal's structure and ground state.", "A distortion to a lower symmetry strains the crystal by up to 1.1% and shifts atoms by up to 0.04 Å, which is averaged out in the structure that is given.", "Without a U, the gap in r²SCAN of a compound with moments on an open d shell can be several times too narrow.", "The ground state leaves out spin–orbit coupling, which is strong on Ru, and can change or remove the moments, and with them the order and any gap."]}, "run_times": {"this_property": ["r²SCAN single point (20 atoms, 108 k-points, spin-polarised): 16 s on 16 vCPUs (AMD EPYC).", "r²SCAN single point, 17 runs (spin-polarised): from 10 s (20 atoms, 108 k-points) to 2.6 min (40 atoms, 60 k-points) on 16 vCPUs (AMD EPYC), summing to 21 min.", "UppASD, classical Heisenberg Monte Carlo temperature scan with the model's ground state (1 spin and 9 couplings per cell, supercells of some thousands of spins): 2.5 min on 16 vCPUs (AMD EPYC).", "Together these used 6.4 vCPU-hours."]}}